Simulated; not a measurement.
{"formula": "LaY2In", "space_group": "I-4m2", "property": "magnetic ground state among collinear orders", "method": {"name": "r²SCAN", "program": "dft", "known_error": "On metals with no moment on V to Ni or in an f shell in our tests, it told rightly whether a magnet has a net moment or is an antiferromagnet in 4 of 7, gave moments to 7 of 18 that have no magnetic order, and made weak magnets' moments several times too large. Its competing phases and elements may have used any of our builds. Put on one zero, their energies agreed within 0.13 meV per atom in nine of ten, but about one magnetic run in fifty ended in another state."}, "notes": ["The moments are spins alone, and a site's is that within a sphere whose radius is about 0.4 of its atom's shortest bond.", "A label such as Y1 counts that element's sites, in the structure's order.", "The polarisation is averaged over about 0.1 eV."], "caution": "Some of these results are doubtful; see the notes after them.", "structure": {"cell": {"a": 4.869, "c": 10.24}, "sites": [["La", "2a", 0, 0, 0], ["Y", "2b", 0, 0, 0.5], ["Y", "2c", 0, 0.5, 0.25], ["In", "2d", 0, 0.5, 0.75]], "relaxed_in": "r²SCAN", "starting_structure": "a calculated one from the Alexandria database"}, "values": {"magnetic_order": "ferromagnetic", "kind_of_order_is_decided_in_this_method": false, "net_moment_μB_per_formula_unit": 1.7, "magnetisation_T": 0.16, "site_moments_μB": {"La": 0.35, "Y1": 0.43, "Y2": 0.27, "In": -0.05}, "spin_polarisation_at_fermi_level_percent": 22, "list_of_orders": [{"order": "parallel spins", "energy_meV_per_magnetic_atom": 0}, {"order": "spins opposed in half of the La–Y1 pairs at 3.44 Å, half of the La–La pairs at 4.87 Å and none of the La–Y1 pairs at 5.12 Å (0.2 μB on only half of the Y)", "energy_meV_per_magnetic_atom": 2.1}, {"order": "spins opposed in half of the La–Y1 pairs at 3.44 Å, half of the La–La pairs at 4.87 Å and half of the La–Y1 pairs at 5.12 Å (0.2 μB on only half of the Y)", "energy_meV_per_magnetic_atom": 4.7}]}, "ground_state": {"method": "r²SCAN", "program": "dft", "energy_above_hull_meV_per_atom": 72}, "notes_on_the_results": {"notes": ["By their coarse meshes of k-points, the list's energies can be several meV off.", "The magnetic order is undecided, since the lowest states are too close to rank with confidence. One of them has opposed spins and no net moment, and the values are for another. DFT often gives a metal weak moments that the real one lacks, so this one's may not be real.", "This is the lowest state found from 14 collinear starts. The list's distances and energies, per La or Y atom, are from rougher runs with fewer k-points, on the structure relaxed from parallel spins. With the two compared states relaxed and with the full k-points, the best other state of short period (spins opposed in half of the La–Y1 pairs at 3.44 Å, half of La–La at 4.87 Å and half of La–Y1 at 5.12 Å) lies 3.7 meV per La or Y atom higher. An order that turns over less often, as with two layers up and two down, or unevenly, as with one spin in four, lies closer to parallel spins, at +2.3 meV per La or Y atom with the full k-points, but isn't counted as the best other state. The list leaves out further states, from +5.2 up."]}}